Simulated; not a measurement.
{"formula": "SrCuTeF", "space_group": "P4/nmm", "property": "spin–orbit splittings at the band edges", "method": {"name": "r²SCAN with spin–orbit coupling", "program": "dft", "known_error": "In our tests on 11 semiconductors with no atom heavier than tellurium, r²SCAN's split-off energies were typically 5% under the measured ones (in Carrier and Wei, arXiv:cond-mat/0403409), while its gaps are usually too narrow, and its spin splittings have had only one test against measurement (Sakano et al., arXiv:1205.3005)."}, "notes": ["The bands, and so the gap, were made self-consistent with spin–orbit coupling, with no atom moved.", "The crystal has an inversion, which with time reversal keeps every level twofold, so no band's spins are split.", "The remaining notes are on the crystal's structure and ground state.", "r²SCAN puts Cu's and Ag's filled d levels too high, so such a compound's gap is typically 0.6 to 1.1 eV too narrow, and can close.", "With spin–orbit coupling a gap in r²SCAN is usually too narrow, so it needn't be nearer the real one than the gap without."], "structure": {"origin_choice": 2, "cell": {"a": 4.24, "c": 9.206}, "sites": [["Sr", "2c", 0.25, 0.25, 0.3542], ["Cu", "2a", 0.75, 0.25, 0], ["Te", "2c", 0.25, 0.25, 0.8261], ["F", "2b", 0.75, 0.25, 0.5]], "relaxed_in": "r²SCAN", "starting_structure": "a calculated one from the Materials Project"}, "values": {"r²SCAN_gap_without_the_coupling_eV": 1.84, "r²SCAN_gap_with_the_coupling_eV": 1.69, "valence_top_at": "Γ", "conduction_bottom_at": "Γ", "valence_spin_splitting_meV": 0, "valence_spin_splitting_coefficient_α_eV_Å": 0, "conduction_spin_splitting_meV": 0, "conduction_spin_splitting_coefficient_α_eV_Å": 0}, "ground_state": {"method": "r²SCAN", "program": "dft", "energy_above_hull_meV_per_atom": 11, "magnetic_order": "none"}, "notes_on_the_results": {"notes": ["Without the coupling, neither edge is a threefold level that lies clear of the other bands, so no split-off energy is given."]}, "run_times": {"this_property": ["r²SCAN+SOC single point with band energies (8 atoms, 64 k-points, with a search for the band edges): 71 s on 16 vCPUs (AMD EPYC)."]}}